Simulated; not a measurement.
{"material": "amorphous Si₆₁Ti₁₈P₁₄Zr₇ oxide", "family": "silicate glasses and oxynitrides", "design": {"base": "Si", "second": "Zr", "second_percent": 7, "third": "P", "third_percent": 14, "fourth": "Ti", "fourth_percent": 18, "nitrogen": 0}, "nominal_atomic_percent": {"O": 67.43, "P": 4.56, "Si": 19.87, "Ti": 5.86, "Zr": 2.28}, "method": "One cell of this glass, which learned potentials quenched from the melt and DFT then relaxed. One cell's values scatter about the glass's. Springs kept the hot anions from pairing. So fast a quench leaves more disorder than a real glass has, and the composition may really crystallise or unmix. VASP then calculated the cells in r²SCAN+rVV10 at one k-point, without spin. A cell counts as relaxed if no force is over 0.15 eV/Å. A learned potential proposes how the ions follow a strain or a field, and directions in which it slides are pinned. That can leave one cell's modulus a fifth too high. The moduli are Voigt's averages, an upper bound. Neighbours are counted within 1.32 times the cation's usual distance to its three nearest anions, and their means are over the cations. The mean bond length averages each kind of bond's median. The formation energy is from the elements' crystals and molecules, whose runs had their own cutoff and k-meshes, with no correction. The electrons' responses are plain r²SCAN's. The spectrum is of independent electrons on a finer mesh, with the empty bands raised by HSE06's shift. Tauc's line is fitted where α is 30,000 to 200,000 per cm, and no gap is given where it ends well below the cells' lowest transitions. The index is at 633 nm, from ε∞ in a finite field, with that spectrum's dispersion.", "check_against_measurements": {"summary": "Against measurements on dense films and bulk glasses of oxides and oxynitrides, this method's mean error, and its root-mean-square error in a change, were: density 1% low and 5% (45 cases); Young's modulus 18% low and 21% (29 cases); index 1% high and 3% (34 cases); dielectric constant κ 3% low and 37% (76 cases); Tauc gap 13% low and 23% (31 cases, and 1 with no value). Over amorphous materials of all sorts, they were 1% high and 2% for 50 bond lengths, and 1% high and 13% for 53 coordination numbers. No formation energy or thermal conductivity was compared.", "properties": {"density": {"bar": "met", "least_change_taken_as_resolved": "12%"}, "Young's modulus": {"bar": "missed, with an error in a change of 21% (23% among films), against a bar of 11% and 64% for predicting no change", "least_change_taken_as_resolved": "26%"}, "refractive index": {"bar": "missed, with an error in a change of 4.1% among films, against a bar of 3.5% and 19% for predicting no change", "least_change_taken_as_resolved": "7%"}, "dielectric constant κ": {"bar": "missed, with an error in a change of 37% (45% among films), against a bar of 15% and 90% for predicting no change", "least_change_taken_as_resolved": "57%"}, "Tauc gap": {"bar": "missed, with an error in a change of 23%, against a bar of 9% and 39% for predicting no change", "least_change_taken_as_resolved": "26%"}, "mean bond length": {"bar": "missed, with an error in a change of 2.7% among films, against a bar of 2% and 22% for predicting no change", "least_change_taken_as_resolved": "4%"}, "mean coordination number": {"bar": "missed, with an error in a change of 13% (15% among films), against a bar of 10% and 69% for predicting no change", "least_change_taken_as_resolved": "17%"}}}, "atoms_in_the_cell": {"O": 66, "P": 4, "Si": 20, "Ti": 6, "Zr": 2}, "density_g_per_cm3": 2.681, "youngs_modulus_gpa": 73.322, "mean_coordination": 4.375, "mean_bond_length_angstrom": 1.703, "formation_energy_ev_per_atom": -2.98, "bulk_modulus_gpa": 47.347, "shear_modulus_gpa": 29.52, "failures": [], "structure_from_the_learned_potential": {"cubic_cell_side_angstrom": 11.119, "positions_angstrom": {"O": [[6.602, 7.398, 8.011], [1.262, 9.37, 2.255], [7.201, 1.514, 6.026], [1.898, 0.03, 5.882], [0.872, 7.689, 4.211], [8.092, 5.944, 6.42], [8.649, 1.43, 3.756], [10.957, 9.708, 0.114], [9.817, 7.126, 7.998], [10.719, 5.887, 5.837], [0.64, 4.783, 8.944], [0.108, 4.826, 2.685], [3.537, 5.061, 9.656], [10.902, 7.451, 1.703], [9.957, 0.573, 9.992], [6.299, 4.847, 8.126], [8.689, 0.423, 7.767], [3.921, 10.334, 4.616], [2.531, 0.204, 0.23], [6.752, 8.835, 1.813], [3.337, 1.745, 4.81], [6.125, 0.738, 8.339], [1.036, 7.907, 7.078], [4.18, 7.543, 9.167], [2.517, 6.051, 2.406], [1.994, 3.247, 3.075], [6.176, 8.81, 10.257], [7.581, 2.732, 8.589], [1.508, 6.028, 11.118], [8.334, 9.892, 11.097], [9.662, 0.425, 1.513], [5.462, 3.603, 10.258], [8.002, 10.267, 4.933], [9.972, 9.226, 3.442], [4.447, 2.309, 2.552], [10.186, 5.684, 10.718], [4.506, 6.6, 0.835], [0.141, 0.914, 7.653], [5.208, 9.482, 7.802], [9.565, 2.979, 1.827], [5.734, 8.135, 4.848], [5.505, 5.935, 5.977], [3.685, 0.042, 9.104], [0.627, 7.795, 9.644], [3.236, 2.509, 9.866], [3.898, 8.439, 2.67], [0.331, 2.187, 5.364], [9.355, 8.203, 5.725], [2.338, 0.604, 2.762], [9.389, 4.245, 4.159], [2.621, 8.436, 0.241], [3.445, 7.279, 5.504], [0.68, 3.853, 0.253], [8.068, 7.253, 0.029], [4.221, 0.571, 6.662], [7.795, 4.722, 10.368], [6.251, 0.401, 3.662], [1.866, 5.101, 5.326], [10.449, 9.648, 8.307], [3.447, 3.95, 0.754], [5.011, 1.172, 0.015], [10.51, 10.722, 5.514], [8.672, 5.39, 1.725], [7.31, 1.677, 1.486], [4.794, 6.2, 3.606], [4.642, 10.659, 1.892]], "P": [[3.904, 3.817, 10.421], [3.345, 0.321, 5.425], [0.457, 5.026, 10.369], [4.823, 6.919, 5.002]], "Si": [[7.323, 8.674, 0.297], [0.402, 0.747, 6.062], [10.116, 0.094, 8.459], [9.495, 6.754, 6.458], [4.823, 11.012, 8.0], [3.583, 0.967, 10.41], [5.564, 8.302, 8.851], [9.619, 4.407, 2.586], [9.718, 10.707, 0.143], [3.003, 1.998, 3.211], [3.908, 6.855, 2.341], [0.158, 8.399, 2.957], [11.061, 8.146, 8.255], [6.664, 6.05, 7.142], [7.425, 1.398, 7.659], [9.494, 9.596, 4.942], [6.813, 3.951, 9.355], [8.79, 1.618, 2.139], [7.526, 0.695, 4.649], [8.657, 5.767, 0.148]], "Ti": [[3.325, 6.862, 10.58], [1.518, 6.842, 5.651], [1.761, 4.544, 1.691], [5.581, 1.18, 1.736], [2.769, 10.265, 1.716], [0.763, 8.187, 0.296]], "Zr": [[0.248, 4.112, 4.762], [5.596, 9.516, 3.315]]}}, "structure_relaxed_by_dft": {"cubic_cell_side_angstrom": 11.105, "positions_angstrom": {"O": [[6.741, 7.386, 8.068], [1.399, 9.377, 2.378], [7.29, 1.523, 6.013], [1.759, 0.015, 5.773], [0.844, 7.666, 4.25], [8.023, 5.902, 6.331], [8.652, 1.422, 3.724], [0.089, 9.801, 0.162], [9.692, 7.126, 7.914], [10.682, 5.892, 5.798], [0.592, 4.702, 8.939], [0.098, 4.857, 2.655], [3.458, 4.944, 9.598], [10.974, 7.478, 1.693], [10.03, 0.596, 9.985], [6.278, 4.842, 8.126], [8.536, 0.34, 7.893], [3.612, 10.358, 4.235], [2.638, 0.033, 0.294], [6.905, 8.871, 1.846], [3.311, 1.735, 4.847], [5.924, 0.867, 8.156], [0.996, 7.895, 7.154], [4.371, 7.403, 9.222], [2.526, 6.141, 2.353], [2.071, 3.462, 3.204], [6.288, 8.854, 10.308], [7.54, 2.709, 8.612], [1.482, 5.946, 11.092], [8.552, 9.812, 11.102], [9.77, 0.454, 1.523], [5.399, 3.552, 10.232], [7.901, 10.22, 4.772], [10.003, 9.242, 3.382], [4.506, 2.422, 2.603], [10.143, 5.517, 10.757], [4.615, 6.503, 0.867], [0.008, 0.944, 7.575], [5.293, 9.444, 7.899], [9.536, 3.007, 1.807], [5.668, 8.236, 4.882], [5.42, 6.065, 6.068], [3.604, 0.038, 9.026], [0.355, 7.698, 9.696], [3.167, 2.421, 9.921], [4.043, 8.465, 2.579], [0.288, 2.188, 5.271], [9.257, 8.17, 5.617], [2.274, 0.902, 2.665], [9.409, 4.225, 4.176], [2.662, 8.23, 0.128], [3.382, 7.388, 5.518], [0.717, 3.773, 0.271], [8.112, 7.22, 0.029], [4.138, 0.141, 6.462], [7.704, 4.697, 10.41], [6.172, 0.497, 3.706], [1.878, 5.119, 5.455], [10.39, 9.641, 8.295], [3.424, 3.945, 0.758], [5.021, 1.151, 11.092], [10.336, 10.734, 5.49], [8.614, 5.396, 1.774], [7.352, 1.582, 1.441], [4.755, 6.249, 3.682], [4.741, 10.713, 1.897]], "P": [[3.846, 3.739, 10.408], [3.194, 0.247, 5.276], [0.44, 4.931, 10.367], [4.763, 7.017, 5.049]], "Si": [[7.462, 8.675, 0.323], [0.281, 0.759, 5.99], [10.04, 0.096, 8.453], [9.418, 6.73, 6.369], [4.741, 10.931, 7.928], [3.581, 0.873, 10.409], [5.696, 8.271, 8.926], [9.595, 4.414, 2.601], [9.885, 10.711, 0.162], [3.05, 2.182, 3.262], [3.965, 6.871, 2.33], [0.23, 8.406, 2.965], [10.931, 8.116, 8.257], [6.653, 6.06, 7.159], [7.356, 1.398, 7.657], [9.412, 9.567, 4.848], [6.758, 3.93, 9.36], [8.828, 1.608, 2.113], [7.508, 0.724, 4.614], [8.623, 5.712, 0.18]], "Ti": [[3.431, 6.715, 10.581], [1.49, 6.853, 5.714], [1.752, 4.612, 1.667], [5.588, 1.256, 1.72], [2.835, 10.409, 1.978], [0.824, 8.163, 0.252]], "Zr": [[0.303, 4.132, 4.731], [5.713, 9.548, 3.287]]}}, "run_times": ["melt and quench on the learned potential PET-MAD-S 1.6 (with VASP's single points, to correct its pressure), 6 runs (98 to 102 atoms): 6,353 to 11,999 s each on 4 vCPUs (AMD EPYC).", "r²SCAN+rVV10 relaxation in VASP, 6 runs (98 to 102 atoms): 330 to 1,077 s each on 16 vCPUs (AMD EPYC).", "r²SCAN response to a field in VASP, 4 runs (98 to 102 atoms): 1,344 to 2,143 s each on 16 vCPUs (AMD EPYC).", "r²SCAN+rVV10 force constants in VASP, 4 runs (98 to 102 atoms): 536 to 916 s each on 16 vCPUs (AMD EPYC).", "r²SCAN+rVV10 elastic constants in VASP, 5 runs (98 to 101 atoms): 759 to 1,247 s each on 16 vCPUs (AMD EPYC, Intel Xeon).", "HSE06 levels in VASP, 4 runs (98 to 102 atoms): 136 to 199 s each on 16 vCPUs (AMD EPYC, Intel Xeon).", "r²SCAN optical spectrum in VASP, 4 runs (98 to 102 atoms): 550 to 1,070 s each on 16 vCPUs (AMD EPYC).", "r²SCAN response to a field in VASP (again, by damped steps, as the Born charges had missed their sum rule), 2 runs (98 to 102 atoms): 1,804 to 2,751 s each on 16 vCPUs (AMD EPYC).", "r²SCAN+rVV10 elastic constants in VASP, with no result: 993 s on 16 vCPUs (AMD EPYC)."]}